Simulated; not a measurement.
{"formula": "BaLaCuSe3", "space_group": "Cmcm", "property": "relaxed structure and formation energy", "method": {"name": "r²SCAN+rVV10", "program": "dft", "known_error": "On compounds with a large volume per atom in our tests, it missed measured formation enthalpies by 0.06 eV per atom and volumes by 1.7% on average. Its competing phases and elements may have used any of our builds. Put on one zero, their energies agreed within 0.13 meV per atom in nine of ten, but about one magnetic run in fifty ended in another state."}, "notes": ["The hull is built from a list of measured and predicted phases of these elements, in the same method. Most of those were relaxed by a learned potential and then loosely by DFT, which in a few left the potential's cell as it was.", "In our tests the cohesive energies of 22 transition metals missed by 0.4 eV per atom on average, and a compound carries its elements' errors in proportion.", "A label such as Se1 counts that element's sites, in the structure's order.", "The formation energy is relative to bcc Ba, double hcp La, fcc Cu and trigonal Se.", "r²SCAN+rVV10 puts Cu's and Ag's filled d levels too high, so such a compound's gap is typically 0.6 to 1.1 eV too narrow, and can close."], "caution": "Some of these results are doubtful; see the notes after them.", "values": {"formation_energy_eV_per_atom": -1.874, "energy_above_hull_meV_per_atom": 0, "cohesive_energy_eV_per_atom": 4.99, "band_gap_eV": 1.4, "gap_is_direct": false, "least_direct_gap_eV": 1.63, "density_g_per_cm3": 5.8, "volume_Å3_per_atom": 27.54, "magnetic_order": "none", "dimensions_of_bonding": 3, "is_polar": false, "nearest_neighbours_Å": {"Cu–Se": 2.46, "La–Se": 2.94, "Ba–Se": 3.25}, "neighbours": {"Ba": "8 Se (2 at 3.25, 4 at 3.32 and 2 at 3.89 Å) and 3 Cu (2 at 3.74 and 1 at 3.87 Å) [1 more Se at 4.49 Å]", "La": "6 Se (2 at 2.94 and 4 at 3.00 Å) [LaSe₆ octahedron]", "Cu": "4 Se (2 at 2.46 and 2 at 2.57 Å) [CuSe₄ tetrahedron, angles 106 to 113°]", "Se1": "2 Cu at 2.57 Å (113° apart), 2 La at 2.94 Å and 2 Ba at 3.25 Å", "Se2": "1 Cu at 2.46 Å, 2 La at 3.00 Å and 3 Ba (2 at 3.32 and 1 at 3.89 Å)"}, "shortest_distances_of_other_pairs_Å": {"La–Cu": 3.54}, "lowest_mixture_of_other_formulas": [{"formula": "BaLa2Se4", "space_group": "I-42d", "share_of_atoms": 0.583, "formation_energy_eV_per_atom": -2.383, "structure_is_from": "the Materials Project"}, {"formula": "BaCu2Se2", "space_group": "Pnma", "share_of_atoms": 0.417, "formation_energy_eV_per_atom": -1.062, "structure_is_from": "the Materials Project"}], "energy_above_that_mixture_meV_per_atom": -41}, "structure": {"cell": {"a": 4.277, "b": 13.887, "c": 11.127}, "sites": [["Ba", "4c", 0, 0.2545, 0.25], ["La", "4a", 0, 0, 0], ["Cu", "4c", 0, 0.5333, 0.25], ["Se", "4c", 0, 0.9312, 0.25], ["Se", "8f", 0, 0.3606, 0.5731]], "relaxed_in": "r²SCAN+rVV10", "before_relaxation": {"source": "a calculated one from the Open Quantum Materials Database", "space_group": "Cmcm", "cell": {"a": 4.3, "b": 14.118, "c": 11.183}, "sites": [["Ba", "4c", 0, 0.2538, 0.25], ["La", "4a", 0, 0, 0], ["Cu", "4c", 0, 0.5328, 0.25], ["Se", "4c", 0, 0.9306, 0.25], ["Se", "8f", 0, 0.3622, 0.5724]]}}, "notes_on_the_results": {"notes": ["A learned potential took the relaxation's first steps, and DFT finished it. Its relaxation looked for no distortion of lower symmetry, except any that an order of spins or orbitals brings. A separate calculation of its harmonic phonons, in the same method, gave an imaginary mode. That may mean that the crystal would distort at 0 K. These values are for the structure as given.", "Through its 8 Se, Ba shares faces with 2 Ba, edges with 4 Ba, 6 La and 3 Cu, and corners with 4 La and 4 Cu. Through its 6 Se, La shares edges with 6 Ba, 2 La and 4 Cu, and corners with 4 Ba and 2 La (La–Se–La 142°). Through its 4 Se, Cu shares edges with 3 Ba and 4 La, and corners with 4 Ba and 2 Cu (Cu–Se–Cu 113°).", "Another structure of this formula, one from the Materials Project in space group Pnma, lies 2 meV per atom below the crystal, which counts as a tie, and has nearly the same volume.", "The relaxed crystal is itself among the listed phases, one built by analogy with a form of BaGdCuSe₃.", "No moments survive from a start with parallel spins.", "The band gap is indirect, from Γ to the zone-boundary point k = (0, 1, 0). The least direct gap lies at the zone-boundary point k = (0, 1, 0). Here k is in the reciprocal axes of the conventional cell."]}, "run_times": {"relaxation_and_ground_state": ["The learned potential PET-MAD, first guess at the structure, which DFT may not use (12 atoms): 11 s on 4 vCPUs (AMD EPYC).", "r²SCAN+rVV10 single point, 2 runs (12 atoms): 18 s (108 k-points) and 20 s (24 k-points, spin-polarised) on 4 vCPUs (AMD EPYC).", "r²SCAN+rVV10 relaxation (12 atoms, 24 k-points, 5 steps): 20 s on 4 vCPUs (AMD EPYC).", "r²SCAN+rVV10 single point with band energies (12 atoms, 40 k-points, bands at 53 k-points): 14 s on 16 vCPUs (AMD EPYC).", "r²SCAN+rVV10 single point with band energies (12 atoms, 40 k-points, bands at 8 k-points): 16 s on 4 vCPUs (AMD EPYC).", "Together these used 9.4 vCPU-minutes."]}}